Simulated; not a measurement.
{"formula": "HgGaSeBr", "space_group": "P3m1", "property": "effective masses", "method": {"name": "r²SCAN+rVV10 without spin–orbit coupling or phonons, as the bare bands' conductivity masses, averaged over each edge's carriers at 300 K", "program": "The DFT code and BoltzTraP2 26.3.1", "known_error": "In our tests against HSE06 with spin–orbit coupling, r²SCAN's mean masses were 8% off for the electrons of 12 semiconductors and 13% off for the holes of nine, which were mostly too light."}, "notes": ["A carrier's mass is the harmonic mean over directions.", "The distance to the next band is the least at one k-point, among the states within 0.1 eV of the edge.", "Coordinates of k are in the reciprocal axes of the conventional cell.", "The remaining notes are on the crystal's structure and ground state.", "The gap in r²SCAN+rVV10 is typically 20 to 30% too narrow, by our tests."], "caution": "The crystal's structure or ground state is in some doubt; see the notes after the results.", "structure": {"cell": {"a": 3.778, "c": 9.298}, "sites": [["Hg", "1a", 0, 0, 0], ["Ga", "1b", "1/3", "2/3", 0.4458], ["Se", "1c", "2/3", "1/3", 0.3266], ["Br", "1b", "1/3", "2/3", 0.6902]], "relaxed_in": "r²SCAN+rVV10", "starting_structure": "a calculated one from the Alexandria database"}, "values": {"electron_mass_mₑ": 0.2, "electron_masses_by_direction_mₑ": {"in the ab plane": 0.18, "along c": 0.25}, "electron_density_of_states_mass_mₑ": 0.19, "effective_density_of_conduction_states_at_300_K_per_cm3": 2.1e+18, "conduction_bottom_at": "A", "distance_to_the_next_conduction_band_eV": 2.58, "hole_mass_mₑ": 0.7, "hole_masses_by_direction_mₑ": {"in the ab plane": 0.6, "along c": 1.0}, "hole_density_of_states_mass_mₑ": 1.1, "effective_density_of_valence_states_at_300_K_per_cm3": 2.7e+19, "valence_top_at": "near k = (0.33, 0.33, 0.5)", "distance_to_the_next_valence_band_eV": 1.78}, "ground_state": {"method": "r²SCAN+rVV10", "program": "dft", "energy_above_hull_meV_per_atom": 69, "magnetic_order": "none"}, "notes_on_the_results": {"notes": ["The remaining notes are on the crystal's structure and ground state.", "The crystal's relaxation moved far from the starting structure.", "The crystal's relaxation began in space group Cm with 4 atoms in the primitive cell, and ended within 0.03 Å of the higher symmetry of space group P3m1."]}, "run_times": {"this_property": ["r²SCAN+rVV10 single point with band energies, 6 runs (4 atoms, 72 k-points): from 4 s (bands at 1 k-point) to 18 s (bands at 295 k-points) on 4 vCPUs, summing to 75 s.", "BoltzTraP2, band interpolation and Boltzmann transport (4 atoms, 2 bands, 640 irreducible k-points): 11 s on 4 vCPUs (AMD EPYC).", "Together these used 5.7 vCPU-minutes."]}}